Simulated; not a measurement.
{"conductor": "Cu (fcc)", "space_group": "Fm-3m (225)", "shape": "a free-standing (100) film", "atoms_in_the_bare_cut's_repeat": "Cu4", "nominal_thickness_nm_at_r²SCAN's_lattice": 0.72, "series": ["The (100) films of Cu (fcc)", "Conductors' bare films of about 0.7 nm in thickness"], "about": "The ballistic conductance counts the channels that are open along the current, with the atoms at rest. It's the most that this perfect periodic structure could pass, with ideal contacts, and isn't a resistivity: a real line conducts far less once it's longer than a mean free path, and roughness can scatter its surface's states most.", "method": "Plane-wave PAW DFT in VASP, in r²SCAN, PBEsol and RPBE, at 450 eV, with the datasets Cu, about 15 Å of vacuum and no dipole correction. The structure is r²SCAN's, and in PBEsol and RPBE it's scaled evenly to that method's own bulk volume, without being relaxed again. The self-consistent run, which gives the work function, has a Gaussian smearing of 0.06 eV, and k-points that span 96 Å or more. In its fixed potential we took the bands and their slopes at 435 k-points in r²SCAN, on a mesh that is 2 times as fine near the Fermi level. Our own script then continued each level linearly across its cell of that mesh, found the chemical potential at 300 K, and averaged the number of open channels over the electrons' energies. The bulk's values are calculated likewise, along the same direction. The nominal thickness is that of a layer that holds the conductor's atoms at the bulk's mean volume for an atom. The excess energy is at 0 K, over as much of the bulk crystal as its atoms make. 1 fΩ m² is 10⁻¹⁵ Ω m², and one quantum is 77.5 µS.", "structure_found_by": "It's a flat cut through the crystal. It keeps r²SCAN's bulk lattice along its plane, in the shortest repeat. PBEsol relaxed all its atoms, both as cut and from a shaken start with no symmetry. The shaken one ended no lower, to within 4 meV, so r²SCAN then relaxed the other. Longer repeats and other packings weren't searched, so it needn't be the lowest form, and a real film might reconstruct or break up. r²SCAN's relaxation has 0.1 eV of smearing, and k-points that span 40 Å or more. With those it also tried a start with parallel moments and one with mixed signs. No moment of 0.1 μB stayed that lowers the cell by 3 meV, so the final runs start with no spin.", "tests": "Our sums gave free electrons' exact conductance within 1% in one, two and three dimensions, but they can miscount at a node or a small gap, usually upwards, unless the mesh there is very fine. Several metals' bulk conductances are within about 1% of those that a second code, our DFT code, gave by another method, and CoSi's and CuAl2's within 3%. A finer mesh moved most tested bulks' by at most about 1%. In seven films, of Cu, Ru, Mo, NiAl, MoP, CoSi and NbAs, a cutoff of 600 eV, 5 Å more vacuum, denser k-points or a finer mesh for the bands moved r²SCAN's conductance by at most 1.1%, its excess energy by 0.4% and its work function by 0.03 eV (0.7%). ", "lab_check": "The conductance hasn't been checked against measurements. The work functions missed our check, on 24 clean faces of ten elements, in films of 1.5 nm or more, against Derry, Kern and Worth's recommended values (as arXiv:1902.07811 quotes them). On average r²SCAN's were 0.28 eV (5.9%) off, PBEsol's 0.20 eV (4.2%) and RPBE's 0.41 eV (8.7%), mostly too low, where our mark was 5%. Their changes between faces were 38 to 43% off, against a mark of 35%, though about 89% had the right sign.", "results": {"r²SCAN": {"ballistic_conductance_along": {"[011]": {"in_quanta_of_2e2_over_h_per_nm_of_width": 11.3, "per_area_of_the_cross_section_per_fOhm_m2": 1.23, "the_bulk's_per_fOhm_m2": 1.17, "over_the_bulk's": 1.04, "quanta_with_the_chemical_potential_shifted_by_eV": {"-0.2": 10.3, "-0.1": 10.7, "+0.1": 11.8, "+0.2": 12.3}, "conductivity_over_the_bulk's_if_all_states_had_one_lifetime": 0.932}, "[001]": {"in_quanta_of_2e2_over_h_per_nm_of_width": 10.4, "per_area_of_the_cross_section_per_fOhm_m2": 1.12, "the_bulk's_per_fOhm_m2": 1.11, "over_the_bulk's": 1.01, "quanta_with_the_chemical_potential_shifted_by_eV": {"-0.2": 9.4, "-0.1": 9.75, "+0.1": 10.7, "+0.2": 11.1}, "conductivity_over_the_bulk's_if_all_states_had_one_lifetime": 0.932}}, "density_of_states_at_the_chemical_potential_per_eV_and_atom_of_the_conductor": 0.327, "the_bulk's_density_of_states": 0.282, "work_function_eV": 4.54, "excess_energy_eV_per_atom": 0.344, "excess_energy_per_nominal_surface_J_m2": 1.73}, "PBEsol": {"lengths_scaled_by": 0.9966, "ballistic_conductance_along": {"[011]": {"in_quanta_of_2e2_over_h_per_nm_of_width": 11.4, "per_area_of_the_cross_section_per_fOhm_m2": 1.23, "the_bulk's_per_fOhm_m2": 1.18, "over_the_bulk's": 1.04, "quanta_with_the_chemical_potential_shifted_by_eV": {"-0.2": 10.4, "-0.1": 10.7, "+0.1": 11.8, "+0.2": 12.3}, "conductivity_over_the_bulk's_if_all_states_had_one_lifetime": 0.932}, "[001]": {"in_quanta_of_2e2_over_h_per_nm_of_width": 10.4, "per_area_of_the_cross_section_per_fOhm_m2": 1.13, "the_bulk's_per_fOhm_m2": 1.12, "over_the_bulk's": 1.01, "quanta_with_the_chemical_potential_shifted_by_eV": {"-0.2": 9.53, "-0.1": 9.73, "+0.1": 10.8, "+0.2": 11.1}, "conductivity_over_the_bulk's_if_all_states_had_one_lifetime": 0.932}}, "density_of_states_at_the_chemical_potential_per_eV_and_atom_of_the_conductor": 0.34, "the_bulk's_density_of_states": 0.295, "work_function_eV": 4.65, "excess_energy_eV_per_atom": 0.357, "excess_energy_per_nominal_surface_J_m2": 1.8}, "RPBE": {"lengths_scaled_by": 1.0272, "ballistic_conductance_along": {"[011]": {"in_quanta_of_2e2_over_h_per_nm_of_width": 10.7, "per_area_of_the_cross_section_per_fOhm_m2": 1.13, "the_bulk's_per_fOhm_m2": 1.12, "over_the_bulk's": 1.01, "quanta_with_the_chemical_potential_shifted_by_eV": {"-0.2": 10.0, "-0.1": 10.1, "+0.1": 11.2, "+0.2": 11.8}, "conductivity_over_the_bulk's_if_all_states_had_one_lifetime": 0.919}, "[001]": {"in_quanta_of_2e2_over_h_per_nm_of_width": 9.86, "per_area_of_the_cross_section_per_fOhm_m2": 1.04, "the_bulk's_per_fOhm_m2": 1.05, "over_the_bulk's": 0.99, "quanta_with_the_chemical_potential_shifted_by_eV": {"-0.2": 9.21, "-0.1": 9.25, "+0.1": 10.5, "+0.2": 10.9}, "conductivity_over_the_bulk's_if_all_states_had_one_lifetime": 0.919}}, "density_of_states_at_the_chemical_potential_per_eV_and_atom_of_the_conductor": 0.346, "the_bulk's_density_of_states": 0.309, "work_function_eV": 4.31, "excess_energy_eV_per_atom": 0.26, "excess_energy_per_nominal_surface_J_m2": 1.23}}, "agreement_on_the_conductance_per_area": {"[011]": {"range_across_methods_as_percent_of_their_mean": 9, "it_is": "within 3% of the bulk's in at least one method"}, "[001]": {"range_across_methods_as_percent_of_their_mean": 8, "it_is": "within 3% of the bulk's in at least one method"}}, "inside_the_film": {"about": "In r²SCAN. The shares of the conductance along [011] weigh each state by its projections on the atoms' spheres, which favour d orbitals.", "layers": 4, "spacings_of_the_top_layers_in_the_bulk_and_here_A": [[1.788, 1.744], [1.788, 1.818], [1.788, 1.744]], "percent_of_the_conductance_by_layer_from_the_top": [["Cu", 24.6], ["Cu", 25.4], ["Cu", 25.4], ["Cu", 24.6]]}, "structure_in_r²SCAN": {"repeat_A": [[2.5284, 0.0, 0.0], [0.0, 2.5284, 0.0]], "currents'_directions": {"[011]": [1.0, 0.0, 0.0], "[001]": [0.707, 0.707, 0.0]}, "atoms_A": [["Cu", 1.264, 1.264, 7.547], ["Cu", 0.0, 0.0, 9.291], ["Cu", 1.264, 1.264, 11.109], ["Cu", 0.0, 0.0, 12.853]]}, "run_times": ["r²SCAN relaxation of a bulk crystal, in VASP (1 atoms): 18 s on 16 vCPUs (AMD EPYC).", "r²SCAN bands of a bulk crystal, in VASP (1 atoms): 175 s on 16 vCPUs (AMD EPYC).", "PBEsol relaxation of a bulk crystal, in VASP, 2 runs (1 atoms): 5 to 10 s each on 16 vCPUs (AMD EPYC).", "PBEsol bands of a bulk crystal, in VASP (1 atoms): 83 s on 16 vCPUs (AMD EPYC).", "RPBE relaxation of a bulk crystal, in VASP, 2 runs (1 atoms): 6 to 14 s each on 16 vCPUs (AMD EPYC).", "RPBE bands of a bulk crystal, in VASP (1 atoms): 78 s on 16 vCPUs (AMD EPYC).", "PBEsol relaxation of a film, in VASP, 2 runs (4 atoms): 23 to 66 s each on 16 vCPUs (AMD EPYC, Intel Xeon).", "r²SCAN relaxation of a film, in VASP (4 atoms): 87 s on 16 vCPUs (AMD EPYC).", "r²SCAN single point of a film, in VASP, 2 runs (4 atoms): 113 to 132 s each on 16 vCPUs (AMD EPYC).", "r²SCAN bands of a film, in VASP (4 atoms): 590 s on 16 vCPUs (AMD EPYC).", "r²SCAN single point of a bulk crystal, in VASP (1 atoms): 98 s on 16 vCPUs (AMD EPYC).", "PBEsol bands of a film, in VASP (4 atoms): 160 s on 16 vCPUs (AMD EPYC).", "PBEsol single point of a bulk crystal, in VASP (1 atoms): 50 s on 16 vCPUs (AMD EPYC).", "RPBE bands of a film, in VASP (4 atoms): 184 s on 16 vCPUs (AMD EPYC).", "RPBE single point of a bulk crystal, in VASP (1 atoms): 128 s on 16 vCPUs (AMD EPYC)."]}